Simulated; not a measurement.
{"formula": "Ag4Al7", "space_group": "Cm", "property": "Bader charges", "method": {"name": "r²SCAN, with Bader's analysis of the density", "program": "our DFT code", "known_error": "In our tests on over 100 crystals, our DFT code's and VASP's mean charges of an element differed by 0.01 e in the median, and by about 0.3 e at most, in perchlorates, where our DFT code's match a calculation with all the electrons."}, "notes": ["Sites are numbered by element in the order of the structure's list, and are given only where an element's atoms differ by 0.05 e or more.", "A Bader charge is not an oxidation state: in a salt it's usually smaller, and in an alloy it also counts how the atoms share the space.", "Our own script averages the atoms' charges, and gives any maximum of the density on a bond between two like atoms of a non-metal or metalloid to those atoms.", "Electrons between the atoms, as in an electride, count as an atom's unless the density has a maximum there."], "values": {"mean_charges_e": {"Ag": -0.84, "Al": 0.48}, "charges_of_unlike_sites_e": {"Ag1": -0.94, "Ag2": -0.82, "Ag3": -0.79, "Ag4": -0.81, "Al1": 0.46, "Al2": 0.44, "Al3": 0.41, "Al4": 0.64, "Al5": 0.55, "Al6": 0.42, "Al7": 0.44}, "mean_basin_volumes_Å3": {"Ag": 20.5, "Al": 14.2}}, "structure": {"cell": {"a": 14.279, "b": 3.987, "c": 6.543, "beta": 103.55}, "sites": [["Ag", "2a", 0, 0, 0], ["Ag", "2a", 0.0853, 0, 0.4497], ["Ag", "2a", 0.1857, 0, 0.9055], ["Ag", "2a", 0.7299, 0, 0.6152], ["Al", "2a", 0.2725, 0, 0.3506], ["Al", "2a", 0.3656, 0, 0.8112], ["Al", "2a", 0.4529, 0, 0.2675], ["Al", "2a", 0.5475, 0, 0.7252], ["Al", "2a", 0.6368, 0, 0.1744], ["Al", "2a", 0.8175, 0, 0.0763], ["Al", "2a", 0.9087, 0, 0.5401]], "relaxed_in": "r²SCAN", "starting_structure": "a calculated one from the Alexandria database"}, "ground_state": {"method": "r²SCAN", "program": "our DFT code", "energy_above_hull_meV_per_atom": 61, "magnetic_order": "none"}, "notes_on_the_results": {"notes": ["The remaining notes are on the crystal's structure and ground state.", "Another structure of this formula, one from Alexandria in space group C2/m, lies 45 meV per atom below the crystal."]}, "run_times": {"this_property": ["Our DFT code, r²SCAN single point with Bader charges (11 atoms, 540 k-points): 24 s on 16 vCPUs (Intel Xeon)."]}}